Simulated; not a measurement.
{"material": "amorphous Hf₀.₉Zn₀.₁O₁.₃₈N₀.₃₅ on GaN", "family": "amorphous insulators on GaN and silicon carbide", "design": {"channel": "GaN", "host": "Hf", "guest": "Zn", "share": 0.1, "nitrogen": 0.2}, "what": "one periodic stack of amorphous Hf₀.₉Zn₀.₁O₁.₃₈N₀.₃₅ and GaN(0001), with two interfaces", "formula": "Ga120Hf36Zn4H18N136O61", "method": "Quenched from the melt with the learned potential PET-MAD, and partly relaxed in r²SCAN with the channel's inner planes held. The barriers use this stack's line-up, HSE06 edges for the channel, and dielectric-dependent PBE0 edges for the vibrating glass. The channel is two mirrored halves, whose backs are capped with hydrogen and face each other across a gap.", "check_against_measurements": {"summary": "Barriers for holes were compared with 18 photoemission values from three groups, mostly of simple oxides on GaN. A change of insulator within one group's values was 0.63 eV off, against 1.03 eV for predicting no change, but among the metal oxides alone it was hardly better than predicting no change. Barriers for electrons failed the same check (1.6 eV off, no better than no change), and oxynitrides, the interface's own dipole and the other properties are unchecked.", "properties": {"barrier for holes": {"bar": "missed, with an error in a change of 0.63 eV, where 0.5 was allowed and predicting no change gives 1.03", "least_change_taken_as_resolved": "0.65 eV"}}, "failed": {"barrier for electrons": "an error in a change of 1.63 eV, against a bar of 0.50 and 1.60 for predicting no change"}}, "known_limit": "Against 12 measured cases on GaN and SiC, ten of this method's conduction edges were within about 0.8 eV, as often high as low. MgO's was about 3 eV too low, and that of an oxide of Al and Ti 1.5 eV too high. So a change in the barrier for electrons between insulators was no better than predicting none.", "caveats": ["By our own rule, a cell is partly crystallised if its cations' strongest Bragg peak is over half a perfect crystal's. Glassy ones have 0.15 to 0.4 of it, and some lie between.", "The hybrid's gaps of these glasses can miss those of real films by about 2 eV either way. Silica's is 9.9 eV against a measured 8.9 (Afanas'ev and Stesmans, 2000), and MgO's barriers on GaN are 2.3 eV for holes and 0.1 for electrons, against a measured 1.2 and 2.8 (Supardan and colleagues, 2019)."], "against_photoemission": "This very pair wasn't compared. In the check's HfO₂ on GaN, the barrier for holes is 0.31 eV above the median of 2 series of measurements (whose values span 1.3 eV). Nitrogen moves the valence edge, and this design may miss by another amount.", "quench_ps": 13.8, "partly_crystallised": false, "strongest_bragg_peak_of_the_cations": 0.325, "barriers_ev": {"electrons": 1.597, "holes": -0.043}, "r2scan_gap_at_one_k_point_ev": 1.869, "largest_force_left_ev_angstrom": 0.08, "structure_from_learned_potential": {"lattice_angstrom": [[9.567, 5.524, 0.0], [-9.567, 5.524, 0.0], [0.0, 0.0, 44.455]], "sites_fractional": [["Ga", 0.0007, 0.502, 0.6346], ["Ga", 0.163, 0.8341, 0.6304], ["Ga", 0.9961, 0.9998, 0.6294], ["Ga", 0.1641, 0.3375, 0.6328], ["Ga", 0.328, 0.6694, 0.63], ["Ga", 0.3295, 0.1669, 0.6318], ["Ga", 0.4932, 0.4994, 0.6271], ["Ga", 0.6636, 0.8331, 0.6293], ["Ga", 0.4993, 0.0028, 0.6282], ["Ga", 0.6714, 0.3388, 0.63], ["Ga", 0.8292, 0.6653, 0.6321], ["Ga", 0.8362, 0.1672, 0.6313], ["N", 0.1614, 0.6666, 0.6163], ["N", 0.3317, 0.0036, 0.6166], ["N", 0.1649, 0.1703, 0.6175], ["N", 0.3262, 0.5013, 0.6159], ["N", 0.4981, 0.8337, 0.6159], ["N", 0.4984, 0.3316, 0.6175], ["N", 0.663, 0.6665, 0.6159], ["N", 0.8298, 0.9995, 0.6164], ["N", 0.6701, 0.1699, 0.6164], ["N", 0.8374, 0.5038, 0.6166], ["N", 0.9941, 0.8325, 0.6164], ["N", 0.9991, 0.3357, 0.6179], ["Ga", 0.1651, 0.666, 0.5728], ["Ga", 0.3326, 0.0003, 0.5724], ["Ga", 0.1668, 0.1678, 0.573], ["Ga", 0.3312, 0.5, 0.5722], ["Ga", 0.4995, 0.8328, 0.5721], ["Ga", 0.5, 0.3322, 0.5726], ["Ga", 0.6674, 0.6672, 0.5721], ["Ga", 0.8329, 0.0003, 0.5723], ["Ga", 0.668, 0.1675, 0.5725], ["Ga", 0.8351, 0.5011, 0.573], ["Ga", 0.9989, 0.8325, 0.5726], ["Ga", 0.0002, 0.3345, 0.5734], ["N", 0.0, 0.5, 0.5583], ["N", 0.1667, 0.8333, 0.5583], ["N", 0.0, 0.0, 0.5583], ["N", 0.1667, 0.3333, 0.5583], ["N", 0.3333, 0.6667, 0.5583], ["N", 0.3333, 0.1667, 0.5583], ["N", 0.5, 0.5, 0.5583], ["N", 0.6667, 0.8333, 0.5583], ["N", 0.5, 0.0, 0.5583], ["N", 0.6667, 0.3333, 0.5583], ["N", 0.8333, 0.6667, 0.5583], ["N", 0.8333, 0.1667, 0.5583], ["Ga", 0.0, 0.5, 0.5143], ["Ga", 0.1667, 0.8333, 0.5143], ["Ga", 0.0, 0.0, 0.5143], ["Ga", 0.1667, 0.3333, 0.5143], ["Ga", 0.3333, 0.6667, 0.5143], ["Ga", 0.3333, 0.1667, 0.5143], ["Ga", 0.5, 0.5, 0.5143], ["Ga", 0.6667, 0.8333, 0.5143], ["Ga", 0.5, 0.0, 0.5143], ["Ga", 0.6667, 0.3333, 0.5143], ["Ga", 0.8333, 0.6667, 0.5143], ["Ga", 0.8333, 0.1667, 0.5143], ["N", 0.1667, 0.6667, 0.4999], ["N", 0.3333, 1.0, 0.4999], ["N", 0.1667, 0.1667, 0.4999], ["N", 0.3333, 0.5, 0.4999], ["N", 0.5, 0.8333, 0.4999], ["N", 0.5, 0.3333, 0.4999], ["N", 0.6667, 0.6667, 0.4999], ["N", 0.8333, 1.0, 0.4999], ["N", 0.6667, 0.1667, 0.4999], ["N", 0.8333, 0.5, 0.4999], ["N", 0.0, 0.8333, 0.4999], ["N", 1.0, 0.3333, 0.4999], ["Ga", 0.1667, 0.6667, 0.4559], ["Ga", 0.3333, 1.0, 0.4559], ["Ga", 0.1667, 0.1667, 0.4559], ["Ga", 0.3333, 0.5, 0.4559], ["Ga", 0.5, 0.8333, 0.4559], ["Ga", 0.5, 0.3333, 0.4559], ["Ga", 0.6667, 0.6667, 0.4559], ["Ga", 0.8333, 1.0, 0.4559], ["Ga", 0.6667, 0.1667, 0.4559], ["Ga", 0.8333, 0.5, 0.4559], ["Ga", 0.0, 0.8333, 0.4559], ["Ga", 1.0, 0.3333, 0.4559], ["N", 0.0, 0.5, 0.4415], ["N", 0.1667, 0.8333, 0.4415], ["N", 0.0, 0.0, 0.4415], ["N", 0.1667, 0.3333, 0.4415], ["N", 0.3333, 0.6667, 0.4415], ["N", 0.3333, 0.1667, 0.4415], ["N", 0.5, 0.5, 0.4415], ["N", 0.6667, 0.8333, 0.4415], ["N", 0.5, 0.0, 0.4415], ["N", 0.6667, 0.3333, 0.4415], ["N", 0.8333, 0.6667, 0.4415], ["N", 0.8333, 0.1667, 0.4415], ["Ga", 0.0, 0.5, 0.3975], ["Ga", 0.1667, 0.8333, 0.3975], ["Ga", 0.0, 0.0, 0.3975], ["Ga", 0.1667, 0.3333, 0.3975], ["Ga", 0.3333, 0.6667, 0.3975], ["Ga", 0.3333, 0.1667, 0.3975], ["Ga", 0.5, 0.5, 0.3975], ["Ga", 0.6667, 0.8333, 0.3975], ["Ga", 0.5, 0.0, 0.3975], ["Ga", 0.6667, 0.3333, 0.3975], ["Ga", 0.8333, 0.6667, 0.3975], ["Ga", 0.8333, 0.1667, 0.3975], ["N", 0.1667, 0.6667, 0.3831], ["N", 0.3333, 1.0, 0.3831], ["N", 0.1667, 0.1667, 0.3831], ["N", 0.3333, 0.5, 0.3831], ["N", 0.5, 0.8333, 0.3831], ["N", 0.5, 0.3333, 0.3831], ["N", 0.6667, 0.6667, 0.3831], ["N", 0.8333, 1.0, 0.3831], ["N", 0.6667, 0.1667, 0.3831], ["N", 0.8333, 0.5, 0.3831], ["N", 0.0, 0.8333, 0.3831], ["N", 1.0, 0.3333, 0.3831], ["H", 0.3333, 1.0, 0.3601], ["H", 0.1667, 0.1667, 0.3601], ["H", 0.3333, 0.5, 0.3601], ["H", 0.5, 0.8333, 0.3601], ["H", 0.6667, 0.6667, 0.3601], ["H", 0.6667, 0.1667, 0.3601], ["H", 0.8333, 0.5, 0.3601], ["H", 0.0, 0.8333, 0.3601], ["H", 1.0, 0.3333, 0.3601], ["Ga", 0.0007, 0.497, 0.9988], ["Ga", 0.1696, 0.8294, 0.0004], ["Ga", 0.0016, 0.9983, 0.9998], ["Ga", 0.1665, 0.329, 0.001], ["Ga", 0.3305, 0.6618, 0.0012], ["Ga", 0.3358, 0.1651, 0.9991], ["Ga", 0.5006, 0.4982, 0.001], ["Ga", 0.6746, 0.8308, 0.0016], ["Ga", 0.5009, 0.9966, 0.0007], ["Ga", 0.6663, 0.327, 0.9991], ["Ga", 0.833, 0.661, 0.0017], ["Ga", 0.8315, 0.1591, 0.999], ["N", 0.1654, 0.6619, 0.0149], ["N", 0.3344, 0.9981, 0.0139], ["N", 0.1695, 0.1646, 0.0144], ["N", 0.3327, 0.4966, 0.0145], ["N", 0.5008, 0.8282, 0.014], ["N", 0.5022, 0.3312, 0.0136], ["N", 0.6673, 0.6611, 0.0157], ["N", 0.8373, 0.9994, 0.0157], ["N", 0.6674, 0.1632, 0.0143], ["N", 0.8328, 0.4933, 0.014], ["N", 0.0013, 0.8296, 0.014], ["N", 0.9988, 0.3291, 0.0137], ["Ga", 0.1661, 0.6659, 0.0587], ["Ga", 0.3335, 0.0, 0.0583], ["Ga", 0.1671, 0.1663, 0.0584], ["Ga", 0.3332, 0.4995, 0.0587], ["Ga", 0.5002, 0.8328, 0.0584], ["Ga", 0.5005, 0.3328, 0.0581], ["Ga", 0.6667, 0.666, 0.0591], ["Ga", 0.8343, 0.0006, 0.0588], ["Ga", 0.6674, 0.1666, 0.0583], ["Ga", 0.8333, 0.4986, 0.0582], ["Ga", 0.0003, 0.8333, 0.0583], ["Ga", 0.9995, 0.3327, 0.058], ["N", 0.0, 0.5, 0.0728], ["N", 0.1667, 0.8333, 0.0728], ["N", 0.0, 0.0, 0.0728], ["N", 0.1667, 0.3333, 0.0728], ["N", 0.3333, 0.6667, 0.0728], ["N", 0.3333, 0.1667, 0.0728], ["N", 0.5, 0.5, 0.0728], ["N", 0.6667, 0.8333, 0.0728], ["N", 0.5, 0.0, 0.0728], ["N", 0.6667, 0.3333, 0.0728], ["N", 0.8333, 0.6667, 0.0728], ["N", 0.8333, 0.1667, 0.0728], ["Ga", 0.0, 0.5, 0.1168], ["Ga", 0.1667, 0.8333, 0.1168], ["Ga", 0.0, 0.0, 0.1168], ["Ga", 0.1667, 0.3333, 0.1168], ["Ga", 0.3333, 0.6667, 0.1168], ["Ga", 0.3333, 0.1667, 0.1168], ["Ga", 0.5, 0.5, 0.1168], ["Ga", 0.6667, 0.8333, 0.1168], ["Ga", 0.5, 0.0, 0.1168], ["Ga", 0.6667, 0.3333, 0.1168], ["Ga", 0.8333, 0.6667, 0.1168], ["Ga", 0.8333, 0.1667, 0.1168], ["N", 0.1667, 0.6667, 0.1312], ["N", 0.3333, 1.0, 0.1312], ["N", 0.1667, 0.1667, 0.1312], ["N", 0.3333, 0.5, 0.1312], ["N", 0.5, 0.8333, 0.1312], ["N", 0.5, 0.3333, 0.1312], ["N", 0.6667, 0.6667, 0.1312], ["N", 0.8333, 1.0, 0.1312], ["N", 0.6667, 0.1667, 0.1312], ["N", 0.8333, 0.5, 0.1312], ["N", 0.0, 0.8333, 0.1312], ["N", 1.0, 0.3333, 0.1312], ["Ga", 0.1667, 0.6667, 0.1753], ["Ga", 0.3333, 1.0, 0.1753], ["Ga", 0.1667, 0.1667, 0.1753], ["Ga", 0.3333, 0.5, 0.1753], ["Ga", 0.5, 0.8333, 0.1753], ["Ga", 0.5, 0.3333, 0.1753], ["Ga", 0.6667, 0.6667, 0.1753], ["Ga", 0.8333, 1.0, 0.1753], ["Ga", 0.6667, 0.1667, 0.1753], ["Ga", 0.8333, 0.5, 0.1753], ["Ga", 0.0, 0.8333, 0.1753], ["Ga", 1.0, 0.3333, 0.1753], ["N", 0.0, 0.5, 0.1897], ["N", 0.1667, 0.8333, 0.1897], ["N", 0.0, 0.0, 0.1897], ["N", 0.1667, 0.3333, 0.1897], ["N", 0.3333, 0.6667, 0.1897], ["N", 0.3333, 0.1667, 0.1897], ["N", 0.5, 0.5, 0.1897], ["N", 0.6667, 0.8333, 0.1897], ["N", 0.5, 0.0, 0.1897], ["N", 0.6667, 0.3333, 0.1897], ["N", 0.8333, 0.6667, 0.1897], ["N", 0.8333, 0.1667, 0.1897], ["Ga", 0.0, 0.5, 0.2337], ["Ga", 0.1667, 0.8333, 0.2337], ["Ga", 0.0, 0.0, 0.2337], ["Ga", 0.1667, 0.3333, 0.2337], ["Ga", 0.3333, 0.6667, 0.2337], ["Ga", 0.3333, 0.1667, 0.2337], ["Ga", 0.5, 0.5, 0.2337], ["Ga", 0.6667, 0.8333, 0.2337], ["Ga", 0.5, 0.0, 0.2337], ["Ga", 0.6667, 0.3333, 0.2337], ["Ga", 0.8333, 0.6667, 0.2337], ["Ga", 0.8333, 0.1667, 0.2337], ["N", 0.1667, 0.6667, 0.2481], ["N", 0.3333, 1.0, 0.2481], ["N", 0.1667, 0.1667, 0.2481], ["N", 0.3333, 0.5, 0.2481], ["N", 0.5, 0.8333, 0.2481], ["N", 0.5, 0.3333, 0.2481], ["N", 0.6667, 0.6667, 0.2481], ["N", 0.8333, 1.0, 0.2481], ["N", 0.6667, 0.1667, 0.2481], ["N", 0.8333, 0.5, 0.2481], ["N", 0.0, 0.8333, 0.2481], ["N", 1.0, 0.3333, 0.2481], ["H", 0.3333, 1.0, 0.271], ["H", 0.1667, 0.1667, 0.271], ["H", 0.3333, 0.5, 0.271], ["H", 0.5, 0.8333, 0.271], ["H", 0.6667, 0.6667, 0.271], ["H", 0.6667, 0.1667, 0.271], ["H", 0.8333, 0.5, 0.271], ["H", 0.0, 0.8333, 0.271], ["H", 1.0, 0.3333, 0.271], ["O", 0.5256, 0.0133, 0.6694], ["Hf", 0.6717, 0.6611, 0.9319], ["O", 0.9975, 0.7031, 0.7925], ["O", 0.8477, 0.156, 0.6741], ["O", 0.9405, 0.4274, 0.8441], ["N", 0.0014, 0.4957, 0.9557], ["O", 0.727, 0.7603, 0.7302], ["Hf", 0.8299, 0.4877, 0.9303], ["N", 0.7868, 0.6318, 0.6735], ["Hf", 0.4847, 0.8435, 0.6977], ["N", 0.6551, 0.8452, 0.8379], ["N", 0.6926, 0.8269, 0.9597], ["Hf", 0.8402, 0.9828, 0.9326], ["O", 0.1787, 0.2108, 0.7929], ["N", 0.7065, 0.6527, 0.7877], ["N", 0.1815, 0.3748, 0.8492], ["O", 0.0453, 0.6783, 0.8526], ["Hf", 0.3355, 0.4892, 0.9307], ["O", 0.4643, 0.6889, 0.7237], ["Hf", 0.883, 0.7466, 0.7587], ["Zn", 0.0492, 0.1955, 0.8665], ["O", 0.4381, 0.8916, 0.8464], ["O", 0.945, 0.9375, 0.7829], ["Hf", 0.1808, 0.1396, 0.9299], ["O", 0.5029, 0.1397, 0.9023], ["Hf", 0.8553, 0.9667, 0.8235], ["Zn", 0.4904, 0.3015, 0.9255], ["O", 0.757, 0.5149, 0.7395], ["Zn", 0.0141, 0.8319, 0.9427], ["O", 0.2863, 0.7246, 0.8903], ["N", 0.3386, 0.8877, 0.7852], ["Hf", 0.5142, 0.7949, 0.8744], ["O", 0.9476, 0.1503, 0.7298], ["O", 0.5037, 0.6819, 0.9164], ["O", 0.834, 0.8154, 0.9074], ["O", 0.1576, 0.5482, 0.7319], ["O", 0.9775, 0.9308, 0.7262], ["O", 0.1721, 0.3518, 0.6757], ["O", 0.4626, 0.4955, 0.6684], ["O", 0.4946, 0.5103, 0.9589], ["Hf", 0.5565, 0.9541, 0.8044], ["Hf", 0.3995, 0.0384, 0.7515], ["Hf", 0.1633, 0.6977, 0.6988], ["O", 0.6656, 0.3119, 0.9561], ["O", 0.3439, 0.5279, 0.7703], ["O", 0.1696, 0.8115, 0.9586], ["Hf", 0.1485, 0.5467, 0.8576], ["N", 0.4694, 0.5981, 0.8636], ["Hf", 0.4104, 0.0552, 0.8623], ["O", 0.006, 0.004, 0.8553], ["O", 0.3206, 0.6584, 0.9578], ["O", 0.1482, 0.9754, 0.9056], ["O", 0.508, 0.477, 0.7241], ["O", 0.9884, 0.0022, 0.6717], ["Hf", 0.213, 0.4016, 0.8015], ["Hf", 0.8654, 0.5582, 0.826], ["O", 0.5424, 0.1835, 0.7207], ["O", 0.6507, 0.9689, 0.9062], ["Hf", 0.169, 0.6696, 0.9298], ["Hf", 0.8575, 0.2631, 0.8127], ["O", 0.6678, 0.9969, 0.7163], ["Hf", 0.5427, 0.3124, 0.8159], ["O", 0.327, 0.7027, 0.671], ["O", 0.0027, 0.6973, 0.7231], ["O", 0.9931, 0.6684, 0.9106], ["N", 0.1594, 0.8468, 0.672], ["O", 0.1559, 0.4777, 0.9087], ["N", 0.2169, 0.6167, 0.8148], ["Hf", 0.6792, 0.3171, 0.7555], ["O", 0.2361, 0.0717, 0.7373], ["Hf", 0.8479, 0.5181, 0.6992], ["O", 0.4844, 0.2574, 0.7731], ["Hf", 0.8379, 0.9825, 0.7038], ["O", 0.3962, 0.2231, 0.8501], ["N", 0.3336, 0.3299, 0.9071], ["O", 0.5621, 0.1406, 0.8301], ["Zn", 0.5186, 0.8233, 0.9477], ["N", 0.015, 0.5061, 0.6783], ["O", 0.703, 0.3411, 0.6713], ["Hf", 0.6304, 0.6412, 0.8319], ["O", 0.1976, 0.3079, 0.7307], ["O", 0.5114, 0.9905, 0.9588], ["O", 0.1719, 0.3341, 0.9578], ["O", 0.8237, 0.6448, 0.959], ["O", 0.5909, 0.097, 0.7699], ["Hf", 0.6292, 0.6375, 0.6928], ["N", 0.8269, 0.1473, 0.9557], ["Hf", 0.0856, 0.1136, 0.7563], ["Hf", 0.9903, 0.3197, 0.9342], ["O", 0.52, 0.786, 0.7784], ["O", 0.2105, 0.9322, 0.8478], ["O", 0.4451, 0.4395, 0.8162], ["O", 0.7685, 0.0593, 0.7965], ["O", 0.3398, 0.1762, 0.9574], ["Hf", 0.6808, 0.171, 0.6936], ["N", 0.7568, 0.3762, 0.7982], ["O", 0.6598, 0.4863, 0.9129], ["O", 0.3002, 0.1704, 0.6756], ["O", 0.6708, 0.4775, 0.8441], ["N", 0.01, 0.9994, 0.9574], ["Hf", 0.6497, 0.1331, 0.9296], ["O", 0.0198, 0.3365, 0.787], ["O", 0.8457, 0.7373, 0.8433], ["N", 0.3401, 0.8518, 0.7256], ["O", 0.8289, 0.3191, 0.9103], ["O", 0.8829, 0.1469, 0.8447], ["Hf", 0.0458, 0.3601, 0.7109], ["Hf", 0.139, 0.9849, 0.695], ["Hf", 0.0181, 0.8431, 0.8726], ["O", 0.013, 0.164, 0.9099], ["Hf", 0.3215, 0.7029, 0.7611], ["O", 0.8341, 0.3269, 0.7229], ["Hf", 0.3355, 0.3455, 0.6988], ["Hf", 0.3642, 0.3896, 0.8614], ["O", 0.6586, 0.8226, 0.673], ["Hf", 0.5486, 0.6237, 0.759], ["Hf", 0.1845, 0.7848, 0.8154]]}, "structure_after_r2scan": {"lattice_angstrom": [[9.567, 5.524, 0.0], [-9.567, 5.524, 0.0], [0.0, 0.0, 44.455]], "sites_fractional": [["Ga", 0.0034, 0.5027, 0.6349], ["Ga", 0.1653, 0.835, 0.6308], ["Ga", 0.998, 0.0004, 0.6298], ["Ga", 0.1664, 0.3384, 0.6332], ["Ga", 0.3308, 0.6711, 0.6304], ["Ga", 0.3313, 0.1677, 0.632], ["Ga", 0.4953, 0.4998, 0.6275], ["Ga", 0.6657, 0.8335, 0.6297], ["Ga", 0.5015, 0.0034, 0.6288], ["Ga", 0.6737, 0.339, 0.6304], ["Ga", 0.8308, 0.6654, 0.6324], ["Ga", 0.8381, 0.1676, 0.6316], ["N", 0.164, 0.6677, 0.6164], ["N", 0.3343, 0.0047, 0.6166], ["N", 0.1666, 0.171, 0.6176], ["N", 0.3285, 0.5025, 0.6162], ["N", 0.5005, 0.835, 0.616], ["N", 0.5005, 0.3322, 0.6175], ["N", 0.6646, 0.6669, 0.6159], ["N", 0.8319, 0.0001, 0.6164], ["N", 0.672, 0.1703, 0.6164], ["N", 0.8393, 0.5041, 0.6167], ["N", 0.9962, 0.8333, 0.6165], ["N", 0.0013, 0.336, 0.618], ["Ga", 0.1653, 0.666, 0.5731], ["Ga", 0.333, 0.0006, 0.5727], ["Ga", 0.1669, 0.168, 0.5732], ["Ga", 0.3313, 0.5002, 0.5725], ["Ga", 0.4998, 0.833, 0.5724], ["Ga", 0.5001, 0.3322, 0.5728], ["Ga", 0.6676, 0.6672, 0.5724], ["Ga", 0.8331, 0.0003, 0.5725], ["Ga", 0.6682, 0.1676, 0.5727], ["Ga", 0.8355, 0.5013, 0.5733], ["Ga", 0.999, 0.8326, 0.5729], ["Ga", 0.0005, 0.3347, 0.5737], ["N", 0.0, 0.5, 0.5583], ["N", 0.1667, 0.8333, 0.5583], ["N", 0.0, 0.0, 0.5583], ["N", 0.1667, 0.3333, 0.5583], ["N", 0.3333, 0.6667, 0.5583], ["N", 0.3333, 0.1667, 0.5583], ["N", 0.5, 0.5, 0.5583], ["N", 0.6667, 0.8333, 0.5583], ["N", 0.5, 0.0, 0.5583], ["N", 0.6667, 0.3333, 0.5583], ["N", 0.8333, 0.6667, 0.5583], ["N", 0.8333, 0.1667, 0.5583], ["Ga", 0.0, 0.5, 0.5143], ["Ga", 0.1667, 0.8333, 0.5143], ["Ga", 0.0, 0.0, 0.5143], ["Ga", 0.1667, 0.3333, 0.5143], ["Ga", 0.3333, 0.6667, 0.5143], ["Ga", 0.3333, 0.1667, 0.5143], ["Ga", 0.5, 0.5, 0.5143], ["Ga", 0.6667, 0.8333, 0.5143], ["Ga", 0.5, 0.0, 0.5143], ["Ga", 0.6667, 0.3333, 0.5143], ["Ga", 0.8333, 0.6667, 0.5143], ["Ga", 0.8333, 0.1667, 0.5143], ["N", 0.1667, 0.6667, 0.4999], ["N", 0.3333, 1.0, 0.4999], ["N", 0.1667, 0.1667, 0.4999], ["N", 0.3333, 0.5, 0.4999], ["N", 0.5, 0.8333, 0.4999], ["N", 0.5, 0.3333, 0.4999], ["N", 0.6667, 0.6667, 0.4999], ["N", 0.8333, 1.0, 0.4999], ["N", 0.6667, 0.1667, 0.4999], ["N", 0.8333, 0.5, 0.4999], ["N", 0.0, 0.8333, 0.4999], ["N", 1.0, 0.3333, 0.4999], ["Ga", 0.1667, 0.6667, 0.4559], ["Ga", 0.3333, 1.0, 0.4559], ["Ga", 0.1667, 0.1667, 0.4559], ["Ga", 0.3333, 0.5, 0.4559], ["Ga", 0.5, 0.8333, 0.4559], ["Ga", 0.5, 0.3333, 0.4559], ["Ga", 0.6667, 0.6667, 0.4559], ["Ga", 0.8333, 1.0, 0.4559], ["Ga", 0.6667, 0.1667, 0.4559], ["Ga", 0.8333, 0.5, 0.4559], ["Ga", 0.0, 0.8333, 0.4559], ["Ga", 1.0, 0.3333, 0.4559], ["N", 0.0, 0.5, 0.4415], ["N", 0.1667, 0.8333, 0.4415], ["N", 0.0, 0.0, 0.4415], ["N", 0.1667, 0.3333, 0.4415], ["N", 0.3333, 0.6667, 0.4415], ["N", 0.3333, 0.1667, 0.4415], ["N", 0.5, 0.5, 0.4415], ["N", 0.6667, 0.8333, 0.4415], ["N", 0.5, 0.0, 0.4415], ["N", 0.6667, 0.3333, 0.4415], ["N", 0.8333, 0.6667, 0.4415], ["N", 0.8333, 0.1667, 0.4415], ["Ga", 0.0, 0.5, 0.3975], ["Ga", 0.1667, 0.8333, 0.3975], ["Ga", 0.0, 0.0, 0.3975], ["Ga", 0.1667, 0.3333, 0.3975], ["Ga", 0.3333, 0.6667, 0.3975], ["Ga", 0.3333, 0.1667, 0.3975], ["Ga", 0.5, 0.5, 0.3975], ["Ga", 0.6667, 0.8333, 0.3975], ["Ga", 0.5, 0.0, 0.3975], ["Ga", 0.6667, 0.3333, 0.3975], ["Ga", 0.8333, 0.6667, 0.3975], ["Ga", 0.8333, 0.1667, 0.3975], ["N", 0.1667, 0.6667, 0.3831], ["N", 0.3333, 1.0, 0.3831], ["N", 0.1667, 0.1667, 0.3831], ["N", 0.3333, 0.5, 0.3831], ["N", 0.5, 0.8333, 0.3831], ["N", 0.5, 0.3333, 0.3831], ["N", 0.6667, 0.6667, 0.3831], ["N", 0.8333, 1.0, 0.3831], ["N", 0.6667, 0.1667, 0.3831], ["N", 0.8333, 0.5, 0.3831], ["N", 0.0, 0.8333, 0.3831], ["N", 1.0, 0.3333, 0.3831], ["H", 0.3333, 1.0, 0.3601], ["H", 0.1667, 0.1667, 0.3601], ["H", 0.3333, 0.5, 0.3601], ["H", 0.5, 0.8333, 0.3601], ["H", 0.6667, 0.6667, 0.3601], ["H", 0.6667, 0.1667, 0.3601], ["H", 0.8333, 0.5, 0.3601], ["H", 0.0, 0.8333, 0.3601], ["H", 1.0, 0.3333, 0.3601], ["Ga", 0.0005, 0.4994, 0.9985], ["Ga", 0.1685, 0.8313, 0.0003], ["Ga", 0.0009, 0.0004, 0.9999], ["Ga", 0.1661, 0.3309, 0.0009], ["Ga", 0.3301, 0.6642, 0.001], ["Ga", 0.3351, 0.167, 0.9993], ["Ga", 0.5, 0.5, 0.0008], ["Ga", 0.6736, 0.8326, 0.0013], ["Ga", 0.5002, 0.9985, 0.0008], ["Ga", 0.6658, 0.329, 0.9991], ["Ga", 0.8319, 0.6626, 0.0014], ["Ga", 0.831, 0.1611, 0.9988], ["N", 0.1653, 0.6642, 0.015], ["N", 0.3338, 0.9998, 0.014], ["N", 0.1693, 0.1668, 0.0146], ["N", 0.3323, 0.4987, 0.0145], ["N", 0.5003, 0.8303, 0.0142], ["N", 0.5018, 0.3332, 0.0138], ["N", 0.6667, 0.6627, 0.0156], ["N", 0.8363, 0.001, 0.0157], ["N", 0.6668, 0.165, 0.0144], ["N", 0.8324, 0.4954, 0.014], ["N", 0.0004, 0.831, 0.0141], ["N", 0.9987, 0.3311, 0.0137], ["Ga", 0.166, 0.666, 0.0585], ["Ga", 0.3334, 0.0002, 0.0582], ["Ga", 0.167, 0.1666, 0.0583], ["Ga", 0.3331, 0.4998, 0.0585], ["Ga", 0.5002, 0.833, 0.0583], ["Ga", 0.5005, 0.3332, 0.058], ["Ga", 0.6668, 0.6662, 0.0589], ["Ga", 0.8342, 0.0009, 0.0587], ["Ga", 0.6673, 0.1668, 0.0582], ["Ga", 0.8333, 0.499, 0.058], ["Ga", 0.0001, 0.8333, 0.0582], ["Ga", 0.9994, 0.3329, 0.0578], ["N", 0.0, 0.5, 0.0728], ["N", 0.1667, 0.8333, 0.0728], ["N", 0.0, 0.0, 0.0728], ["N", 0.1667, 0.3333, 0.0728], ["N", 0.3333, 0.6667, 0.0728], ["N", 0.3333, 0.1667, 0.0728], ["N", 0.5, 0.5, 0.0728], ["N", 0.6667, 0.8333, 0.0728], ["N", 0.5, 0.0, 0.0728], ["N", 0.6667, 0.3333, 0.0728], ["N", 0.8333, 0.6667, 0.0728], ["N", 0.8333, 0.1667, 0.0728], ["Ga", 0.0, 0.5, 0.1168], ["Ga", 0.1667, 0.8333, 0.1168], ["Ga", 0.0, 0.0, 0.1168], ["Ga", 0.1667, 0.3333, 0.1168], ["Ga", 0.3333, 0.6667, 0.1168], ["Ga", 0.3333, 0.1667, 0.1168], ["Ga", 0.5, 0.5, 0.1168], ["Ga", 0.6667, 0.8333, 0.1168], ["Ga", 0.5, 0.0, 0.1168], ["Ga", 0.6667, 0.3333, 0.1168], ["Ga", 0.8333, 0.6667, 0.1168], ["Ga", 0.8333, 0.1667, 0.1168], ["N", 0.1667, 0.6667, 0.1312], ["N", 0.3333, 1.0, 0.1312], ["N", 0.1667, 0.1667, 0.1312], ["N", 0.3333, 0.5, 0.1312], ["N", 0.5, 0.8333, 0.1312], ["N", 0.5, 0.3333, 0.1312], ["N", 0.6667, 0.6667, 0.1312], ["N", 0.8333, 1.0, 0.1312], ["N", 0.6667, 0.1667, 0.1312], ["N", 0.8333, 0.5, 0.1312], ["N", 0.0, 0.8333, 0.1312], ["N", 1.0, 0.3333, 0.1312], ["Ga", 0.1667, 0.6667, 0.1753], ["Ga", 0.3333, 1.0, 0.1753], ["Ga", 0.1667, 0.1667, 0.1753], ["Ga", 0.3333, 0.5, 0.1753], ["Ga", 0.5, 0.8333, 0.1753], ["Ga", 0.5, 0.3333, 0.1753], ["Ga", 0.6667, 0.6667, 0.1753], ["Ga", 0.8333, 1.0, 0.1753], ["Ga", 0.6667, 0.1667, 0.1753], ["Ga", 0.8333, 0.5, 0.1753], ["Ga", 0.0, 0.8333, 0.1753], ["Ga", 1.0, 0.3333, 0.1753], ["N", 0.0, 0.5, 0.1897], ["N", 0.1667, 0.8333, 0.1897], ["N", 0.0, 0.0, 0.1897], ["N", 0.1667, 0.3333, 0.1897], ["N", 0.3333, 0.6667, 0.1897], ["N", 0.3333, 0.1667, 0.1897], ["N", 0.5, 0.5, 0.1897], ["N", 0.6667, 0.8333, 0.1897], ["N", 0.5, 0.0, 0.1897], ["N", 0.6667, 0.3333, 0.1897], ["N", 0.8333, 0.6667, 0.1897], ["N", 0.8333, 0.1667, 0.1897], ["Ga", 0.0, 0.5, 0.2337], ["Ga", 0.1667, 0.8333, 0.2337], ["Ga", 0.0, 0.0, 0.2337], ["Ga", 0.1667, 0.3333, 0.2337], ["Ga", 0.3333, 0.6667, 0.2337], ["Ga", 0.3333, 0.1667, 0.2337], ["Ga", 0.5, 0.5, 0.2337], ["Ga", 0.6667, 0.8333, 0.2337], ["Ga", 0.5, 0.0, 0.2337], ["Ga", 0.6667, 0.3333, 0.2337], ["Ga", 0.8333, 0.6667, 0.2337], ["Ga", 0.8333, 0.1667, 0.2337], ["N", 0.1667, 0.6667, 0.2481], ["N", 0.3333, 1.0, 0.2481], ["N", 0.1667, 0.1667, 0.2481], ["N", 0.3333, 0.5, 0.2481], ["N", 0.5, 0.8333, 0.2481], ["N", 0.5, 0.3333, 0.2481], ["N", 0.6667, 0.6667, 0.2481], ["N", 0.8333, 1.0, 0.2481], ["N", 0.6667, 0.1667, 0.2481], ["N", 0.8333, 0.5, 0.2481], ["N", 0.0, 0.8333, 0.2481], ["N", 1.0, 0.3333, 0.2481], ["H", 0.3333, 1.0, 0.271], ["H", 0.1667, 0.1667, 0.271], ["H", 0.3333, 0.5, 0.271], ["H", 0.5, 0.8333, 0.271], ["H", 0.6667, 0.6667, 0.271], ["H", 0.6667, 0.1667, 0.271], ["H", 0.8333, 0.5, 0.271], ["H", 0.0, 0.8333, 0.271], ["H", 1.0, 0.3333, 0.271], ["O", 0.5308, 0.0145, 0.6696], ["Hf", 0.6684, 0.6638, 0.9316], ["O", 0.0066, 0.7122, 0.7924], ["O", 0.8521, 0.1571, 0.6739], ["O", 0.9465, 0.4328, 0.8436], ["N", 0.0001, 0.4991, 0.9556], ["O", 0.7342, 0.7627, 0.7303], ["Hf", 0.8287, 0.492, 0.9301], ["N", 0.7905, 0.6341, 0.6737], ["Hf", 0.4894, 0.8438, 0.6985], ["N", 0.6583, 0.8499, 0.8375], ["N", 0.6915, 0.8302, 0.9597], ["Hf", 0.8395, 0.9865, 0.9326], ["O", 0.1883, 0.2131, 0.7927], ["N", 0.7118, 0.6563, 0.7873], ["N", 0.1884, 0.3817, 0.8492], ["O", 0.0518, 0.6851, 0.8525], ["Hf", 0.3324, 0.4928, 0.9309], ["O", 0.4764, 0.6842, 0.7208], ["Hf", 0.889, 0.7515, 0.7589], ["Zn", 0.0534, 0.2016, 0.8666], ["O", 0.4402, 0.8939, 0.846], ["O", 0.9524, 0.9432, 0.7831], ["Hf", 0.1795, 0.143, 0.9301], ["O", 0.5027, 0.1446, 0.9028], ["Hf", 0.8606, 0.9708, 0.8236], ["Zn", 0.4886, 0.3065, 0.926], ["O", 0.7635, 0.5195, 0.7392], ["Zn", 0.0112, 0.8358, 0.9423], ["O", 0.2872, 0.7284, 0.8903], ["N", 0.3455, 0.894, 0.7859], ["Hf", 0.517, 0.7986, 0.874], ["O", 0.9521, 0.1516, 0.7294], ["O", 0.5007, 0.6838, 0.9163], ["O", 0.8297, 0.8189, 0.9075], ["O", 0.1608, 0.5494, 0.7323], ["O", 0.9838, 0.9343, 0.7267], ["O", 0.1766, 0.3535, 0.6758], ["O", 0.4665, 0.4923, 0.6686], ["O", 0.4926, 0.5142, 0.9591], ["Hf", 0.5631, 0.9568, 0.8044], ["Hf", 0.4061, 0.0408, 0.7517], ["Hf", 0.1684, 0.7004, 0.6995], ["O", 0.6646, 0.3154, 0.9565], ["O", 0.3478, 0.5314, 0.7705], ["O", 0.1666, 0.8146, 0.9588], ["Hf", 0.1526, 0.5517, 0.8572], ["N", 0.4786, 0.6035, 0.8635], ["Hf", 0.4206, 0.0629, 0.8623], ["O", 0.0145, 0.0123, 0.855], ["O", 0.3188, 0.6631, 0.9581], ["O", 0.1443, 0.9765, 0.9065], ["O", 0.5112, 0.4743, 0.7246], ["O", 0.9915, 0.0011, 0.6718], ["Hf", 0.219, 0.4009, 0.8015], ["Hf", 0.8737, 0.5649, 0.8253], ["O", 0.5485, 0.1853, 0.721], ["O", 0.6482, 0.9724, 0.9065], ["Hf", 0.1684, 0.6748, 0.9296], ["Hf", 0.86, 0.265, 0.8133], ["O", 0.6726, 0.9974, 0.7165], ["Hf", 0.5529, 0.3185, 0.8163], ["O", 0.3316, 0.7071, 0.671], ["O", 0.0092, 0.7021, 0.7229], ["O", 0.9914, 0.6704, 0.9104], ["N", 0.164, 0.8492, 0.6722], ["O", 0.155, 0.4823, 0.9087], ["N", 0.2216, 0.6229, 0.814], ["Hf", 0.6856, 0.3229, 0.7555], ["O", 0.2444, 0.0781, 0.737], ["Hf", 0.8521, 0.5209, 0.6991], ["O", 0.4937, 0.2633, 0.7738], ["Hf", 0.8419, 0.9813, 0.7044], ["O", 0.4071, 0.2304, 0.8508], ["N", 0.3325, 0.3341, 0.9075], ["O", 0.5743, 0.147, 0.8307], ["Zn", 0.5185, 0.8284, 0.9468], ["N", 0.0202, 0.5084, 0.6783], ["O", 0.7089, 0.3415, 0.6712], ["Hf", 0.6376, 0.6469, 0.8317], ["O", 0.2011, 0.3116, 0.731], ["O", 0.511, 0.995, 0.9592], ["O", 0.1702, 0.3378, 0.958], ["O", 0.8201, 0.6464, 0.9591], ["O", 0.5972, 0.1005, 0.7704], ["Hf", 0.6299, 0.6376, 0.6935], ["N", 0.8263, 0.1514, 0.9558], ["Hf", 0.0917, 0.1172, 0.7563], ["Hf", 0.9885, 0.3235, 0.9338], ["O", 0.5217, 0.7891, 0.777], ["O", 0.219, 0.9421, 0.8486], ["O", 0.4527, 0.4439, 0.8165], ["O", 0.7754, 0.0619, 0.7965], ["O", 0.3374, 0.1796, 0.9579], ["Hf", 0.6864, 0.1715, 0.6942], ["N", 0.7651, 0.3834, 0.7979], ["O", 0.658, 0.4894, 0.9128], ["O", 0.3018, 0.171, 0.6752], ["O", 0.6819, 0.4856, 0.8439], ["N", 0.0085, 0.0039, 0.9577], ["Hf", 0.6483, 0.1376, 0.9299], ["O", 0.0243, 0.3343, 0.788], ["O", 0.8525, 0.7477, 0.8428], ["N", 0.3453, 0.8492, 0.7268], ["O", 0.8269, 0.3224, 0.9106], ["O", 0.8848, 0.1494, 0.8454], ["Hf", 0.0497, 0.3622, 0.711], ["Hf", 0.1427, 0.9862, 0.6952], ["Hf", 0.0247, 0.8508, 0.8719], ["O", 0.0123, 0.1672, 0.9102], ["Hf", 0.3173, 0.7015, 0.7636], ["O", 0.8392, 0.3288, 0.723], ["Hf", 0.3392, 0.3454, 0.6996], ["Hf", 0.3706, 0.395, 0.8617], ["O", 0.6636, 0.8232, 0.6726], ["Hf", 0.5519, 0.6267, 0.7589], ["Hf", 0.1934, 0.7955, 0.8162]]}, "definitions": "The barrier for holes is the channel's valence edge less the insulator's, and that for electrons is the insulator's conduction edge less the channel's. By our own rule, the glass's valence edge passes over one filled level for every 20 anions, which in oxides usually puts it 0.2 to 0.7 eV under the highest, and with nitrogen can put it further. Its conduction edge passes over up to as many empty levels that are spread over fewer than ten atoms.", "run_times": ["r²SCAN and HSE06 on the channel's crystal (4 atoms): 11 s on 16 vCPUs (Intel Xeon).", "melt, quench and vibrations of the glass with PET-MAD, 6 runs (109 atoms): 1,835 to 1,954 s each on 4 vCPUs (AMD EPYC).", "r²SCAN relaxation of the glass in the DFT code, 6 runs (109 atoms): 480 to 856 s each on 16 vCPUs (Intel Xeon).", "levels of the glass in the DFT code, once with HSE06 and twice with dielectric-dependent PBE0, 6 runs (109 atoms): 718 to 1,868 s each on 16 vCPUs (Intel Xeon).", "melt and quench of the insulator on the channel with PET-MAD, 10 runs (285 atoms): 658 to 2,030 s each on 16 vCPUs (AMD EPYC, Intel Xeon).", "r²SCAN relaxation of the stack in the DFT code, 10 runs (375 atoms): 601 to 1,968 s each on 16 vCPUs (Intel Xeon)."]}